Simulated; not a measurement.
{"formula": "Ti2CuAu", "space_group": "P4mm", "property": "plasma frequency and Fermi velocity", "method": {"name": "r²SCAN", "program": "The DFT code and BoltzTraP2 26.3.1", "known_error": "In our tests on 28 metals, its plasma frequencies missed the measured ones by 13% in the median and were mostly too high, most of all in the magnets Fe and FeSn, at 1.7 and 2.6 times the measured."}, "notes": ["BoltzTraP2 interpolated the bands from 300 irreducible k-points. The sums over the Fermi surface are at 300 K, without spin–orbit coupling. The plasma frequency is Drude's, unscreened. All electrons are taken to have one mean free path λ, which isn't calculated. Correlations that make electrons heavier are left out."], "values": {"plasma_frequency_eV": 3.94, "rms_fermi_velocity_1e5_m_per_s": 4.24, "resistivity_times_mean_free_path_1e-16_ohm_m2": 13.9, "lowest_plasma_frequency_eV": 3.1, "highest_plasma_frequency_eV": 4.29, "resistivity_times_mean_free_path_along_best_axis_1e-16_ohm_m2": 11.5, "resistivity_times_mean_free_path_along_worst_axis_1e-16_ohm_m2": 24.1}, "structure": {"cell": {"a": 3.218, "c": 5.975}, "sites": [["Ti", "1a", 0, 0, 0], ["Ti", "1b", 0.5, 0.5, 0.2778], ["Cu", "1a", 0, 0, 0.5001], ["Au", "1b", 0.5, 0.5, 0.7483]], "relaxed_in": "r²SCAN", "starting_structure": "a calculated one from the Open Quantum Materials Database"}, "ground_state": {"method": "r²SCAN", "program": "dft", "energy_above_hull_meV_per_atom": 6, "magnetic_order": "none"}, "notes_on_the_results": {"notes": ["The plasma frequency is 4.29 eV in the ab plane and 3.10 along c, with a root mean square of 3.94. On their own k-mesh, these sums have 0.51 states per eV and atom at the Fermi level.", "The resistivity times λ is 11.5 × 10⁻¹⁶ Ω m² in the ab plane and 24.1 along c, with a harmonic mean of 13.9."]}, "run_times": {"this_property": ["r²SCAN single point with band energies, 3 runs (4 atoms, 720 k-points): from 12 s (bands at 126 k-points) to 16 s (bands at 300 k-points) on 4 vCPUs (AMD EPYC), summing to 43 s.", "BoltzTraP2, band interpolation and Boltzmann transport, 2 runs (4 atoms, 2 bands): 3 s (126 irreducible k-points) and 3 s (300 irreducible k-points) on 4 vCPUs (AMD EPYC).", "Together these used 3.3 vCPU-minutes."]}}